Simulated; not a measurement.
{"formula": "PtCu2Zn", "space_group": "P4/mmm", "property": "surface energy and work function", "of": {"face": "(0 0 1)", "terminations": ["PtZn, with 2 Cu at 1.89 Å beneath it as cut", "2 Cu, with PtZn at 1.89 Å beneath it as cut"]}, "method": {"name": "r²SCAN on a slab", "program": "dft", "known_error": "In our r²SCAN tests, work functions were 0.2 eV too low on average and up to 0.7 (37 faces of 16 crystals), and five elements' mean surface energies within 21% of measurement; compounds' are untested."}, "notes": ["The surface stress is rough: in our test on one face of a metal, it went from 0.8 to 1.9 N/m with the mesh and the thickness.", "The cut breaks 29.4 Cu–Zn (2.64 Å) and 29.4 Pt–Cu (2.64 Å) bonds per nm², for the two new faces together.", "The slab's two sides differ, so its energy and stress are their means, and any pair of numbers is in the order of the terminations.", "The slab is bare and stoichiometric. A learned potential (PET-OMat) chose its cut and starting positions, from which r²SCAN relaxed it, with its middle held. A reconstruction may have been missed, and no other thickness was tried.", "The values leave out spin–orbit coupling."], "structure": {"cell": {"a": 3.691, "c": 3.78}, "sites": [["Pt", "1a", 0, 0, 0], ["Cu", "2e", 0, 0.5, 0.5], ["Zn", "1c", 0.5, 0.5, 0]], "relaxed_in": "r²SCAN", "starting_structure": "a calculated one from the Open Quantum Materials Database", "slab": {"atoms": 16, "thickness_A": 15.1, "surface_cell": {"a": 3.69, "b": 3.69, "gamma": 90.0}}}, "values": {"mean_surface_energy_J_per_m2": 1.77, "work_function_eV": [4.75, 4.28], "mean_tensile_surface_stress_averaged_over_directions_N_per_m": 1.7, "outer_atoms_move_out_from_slab_middle_A": [{"Pt": -0.11, "Zn": 0.11}, {"Cu": -0.07}]}, "ground_state": {"method": "r²SCAN", "program": "dft", "energy_above_hull_meV_per_atom": 0, "magnetic_order": "none"}, "run_times": {"this_property": ["The learned potential PET-OMat, first guess at the structure, which DFT may not use (4 atoms): 9 s on 4 vCPUs (AMD EPYC).", "The learned potential PET-OMat, screening and relaxations of candidate slabs, 3 runs (at most 112 atoms): from 25 s (1 face) to 2.6 min (13 faces) on 16 vCPUs, summing to 3.5 min.", "r²SCAN relaxation in a fixed cell, 4 runs (cell with vacuum, 4 steps): from 13 s (16 atoms, 100 k-points) to 32 s (32 atoms, 49 k-points) on 16 vCPUs (AMD EPYC), summing to 84 s.", "r²SCAN single point, 4 runs: from 12 s (8 atoms, 2,178 k-points) to 1.7 min (32 atoms, 121 k-points, cell with vacuum) on 16 vCPUs, summing to 2.8 min.", "r²SCAN single point, 4 runs: from 18 s (4 atoms, 4,050 k-points) to 80 s (4 atoms, 3,751 k-points) on 4 vCPUs, summing to 2.8 min.", "Together these used 2.2 vCPU-hours.", "These runs were for 4 cuts of its faces together."]}}